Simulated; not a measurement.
{"material": "amorphous Si₅₆B₂₅Al₁₀Li₉ oxide", "nominal_atomic_percent": {"Al": 3.72, "B": 9.29, "Li": 3.35, "O": 62.83, "Si": 20.82}, "how_its_cells_were_made": "The learned potential PET-MAD-S 1.6 cooled 6 melts of about 98 atoms (starting temperature 4100 to 4500 K) at 110 to 120 K/ps, with its pressure corrected to DFT's, to 45% of their starting temperature, and then to 300 K in a few ps. VASP, in r²SCAN+rVV10 without spin, then relaxed each glass's atoms and volume at 0 K. Springs kept the hot anions from pairing. So fast a quench leaves more disorder than a real glass has, and the composition may really crystallise or unmix.", "cell": "Number 5 of 6. One cell's values scatter about the glass's.", "atoms_in_the_cell": {"Al": 3, "B": 10, "Li": 3, "O": 63, "Si": 21}, "structure": {"method": "A learned potential's quench, last relaxed in r²SCAN+rVV10 by our DFT code.", "cubic_cell_side_angstrom": 11.135, "positions_angstrom": {"Al": [[2.1, 3.64, 5.36], [10.12, 5.51, 0.69], [2.62, 5.81, 1.21]], "B": [[2.36, 7.8, 10.63], [2.08, 10.83, 4.76], [8.69, 3.32, 0.04], [5.67, 6.63, 4.77], [8.05, 6.47, 5.21], [0.31, 7.25, 2.39], [5.07, 2.35, 0.17], [5.65, 9.28, 1.64], [1.62, 5.8, 3.87], [4.44, 10.11, 3.72]], "Li": [[0.33, 1.14, 5.84], [0.66, 5.65, 9.77], [9.65, 1.96, 8.64]], "O": [[0.05, 6.62, 7.43], [10.11, 3.96, 3.4], [10.07, 1.42, 3.23], [3.37, 8.21, 9.8], [2.82, 1.32, 8.39], [5.71, 1.99, 1.33], [4.75, 6.9, 7.87], [8.98, 3.49, 9.78], [1.64, 4.7, 6.67], [6.56, 10.95, 9.34], [7.63, 0.63, 2.59], [5.78, 6.08, 3.55], [9.4, 8.19, 8.33], [7.17, 5.35, 9.84], [5.96, 8.34, 9.71], [0.88, 2.58, 4.63], [1.95, 11.11, 10.46], [4.72, 0.55, 6.71], [6.04, 10.06, 0.59], [5.47, 3.46, 10.6], [9.09, 7.1, 5.87], [8.27, 9.27, 10.46], [9.6, 10.07, 3.25], [4.67, 9.78, 2.43], [0.82, 10.71, 4.2], [9.82, 6.02, 10.16], [6.17, 5.43, 1.15], [0.55, 8.44, 2.97], [10.81, 9.84, 10.06], [8.51, 0.54, 5.11], [1.38, 6.27, 2.54], [3.14, 10.41, 4.05], [2.84, 4.11, 1.08], [0.84, 2.58, 1.95], [4.72, 5.99, 10.24], [8.84, 5.53, 7.87], [0.38, 10.57, 1.45], [6.78, 6.88, 5.54], [10.37, 6.88, 1.71], [1.62, 8.69, 0.21], [5.46, 10.13, 4.62], [6.18, 8.03, 1.79], [0.9, 6.44, 4.84], [7.59, 1.5, 7.37], [0.41, 4.57, 0.32], [4.25, 9.17, 6.73], [8.97, 10.74, 8.42], [6.79, 10.12, 6.89], [3.92, 6.76, 1.76], [2.42, 4.76, 4.03], [4.07, 1.55, 10.8], [10.13, 1.82, 6.87], [7.54, 3.23, 2.92], [8.17, 2.14, 0.49], [2.05, 6.49, 10.81], [8.38, 3.17, 5.37], [1.63, 2.5, 10.49], [8.28, 5.52, 4.27], [3.28, 2.61, 6.06], [8.85, 4.36, 0.87], [4.43, 6.98, 5.24], [2.13, 0.26, 6.02], [2.39, 7.33, 6.8]], "Si": [[3.26, 1.22, 6.83], [4.72, 7.37, 9.41], [5.47, 6.57, 2.06], [0.06, 9.97, 2.94], [3.96, 7.59, 6.65], [9.6, 6.9, 7.38], [2.67, 1.35, 10.01], [8.71, 5.11, 9.43], [6.69, 9.64, 10.32], [8.71, 1.8, 6.17], [7.44, 11.13, 7.98], [1.26, 6.23, 6.43], [8.56, 3.97, 3.96], [5.9, 5.01, 10.76], [9.42, 9.46, 9.34], [0.89, 10.1, 11.12], [1.45, 3.4, 0.7], [11.1, 2.66, 3.31], [8.9, 0.36, 3.56], [7.25, 2.04, 1.85], [5.32, 10.27, 6.24]]}}, "density": {"method": "The volume that VASP's r²SCAN+rVV10 gave after the learned potential's quench.", "known_error": "It was 4% from the measured density (root mean square) in 45 oxide glasses and dense films.", "g_per_cm3": 2.17}, "thermal_conductivity": {"method": "Calculated by the harmonic theory of Allen and Feldman, in r²SCAN+rVV10 without spin, by our plane-wave PAW DFT code. That relaxed the cell's atoms again at its volume, to 0.003 eV/Å, and found its force constants by perturbation theory, at 500 eV and Γ. They were interpolated to 4×4×4 wavevectors, with the long-ranged forces of the Born charges. A mode's diffusivity sums its couplings to the others by the heat flux, and we gave that sum's delta function a Gaussian's standard deviation of 1.6 meV, which is four spacings of the lower half of the modes. The modes have Bose–Einstein statistics, and the structure is frozen at every temperature. Anharmonicity, the long free paths of sound waves, any electrons' heat and a film's interfaces are left out.", "known_error": "It usually reads low, and it failed its check on films. For about 55 bulk oxide glasses at room temperature, it gave a median 0.8 of the measured value, and 0.65 to 1.1 for eight in ten. About a quarter of those were measured as diffusivities, which we multiplied by our own heat capacities. For 19 oxide and nitride films the median was 0.8 too, but that range was 0.5 to 1.6, and it predicted the changes between one laboratory's films no better than assuming none. In–Zn and In–Ga–Zn oxides read 0.45 to 0.75, and no oxide of Hf or Zr could be checked. Other temperatures are nearly unchecked, and the cold values can be much lower still, as Si₃N₄'s was at 100 K.", "at_300_k_w_per_m_k": 0.863, "along_x_y_and_z_at_300_k_w_per_m_k": [0.886, 0.753, 0.951], "by_temperature_w_per_m_k": {"100 K": 0.435, "150 K": 0.601, "200 K": 0.717, "250 K": 0.8, "300 K": 0.863, "400 K": 0.95, "500 K": 1.01, "600 K": 1.04}}, "dielectric_response": {"method": "Perturbation theory in r²SCAN+rVV10 by our DFT code, on a shifted 2×2×2 mesh, with the ions' part from the harmonic modes at Γ. One soft mode can dominate that part in a cell.", "known_error": "These weren't themselves checked against measurements. In 356 oxide cells both constants were a median 2% above those of a method in VASP, whose static constant erred by about 25% against measured oxides. That one was 1.6 to 1.8 times too high for five of nine films with much La or Zr, and only 0.4 to 0.6 of the four highest measured constants, those of Nb₂O₅, SrTa₂O₆, LaLuO₃ and a bismuth borate.", "electronic_dielectric_constant": 2.18, "static_dielectric_constant": 4.18, "mean_born_charges_e": {"Al": 2.59, "B": 2.2, "Li": 1.06, "O": -1.59, "Si": 3.21}}, "run_times": ["r²SCAN+rVV10 relaxation, perturbation theory with a field and Allen–Feldman sums in our DFT code (100 atoms): 357 s on 16 vCPUs (AMD EPYC)."]}